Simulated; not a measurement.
{"formula": "Al2SiTe", "space_group": "I-42d", "property": "point defect", "of": {"defect": "Te vacancy"}, "method": {"name": "HSE06 supercell at one k-point, with the atoms held where r²SCAN+rVV10 left them after a search in PBEsol, and corrected for its size", "program": "VASP 6.6.1, with our DFT code for the band gap and the permittivities, and pydefect 0.10.1 for the correction", "known_error": "Seven anion vacancies' levels were 0.5 eV from measured ones on average."}, "notes": ["Charges from +2 to 0 were calculated, in a supercell of 48 atoms whose images lie 11.1 Å apart. There, at one mean-value k-point, away from Γ, VASP relaxed seven defect structures with PBEsol, and then, with r²SCAN+rVV10, the best at each charge that the defect held. A relaxation stops, often at its first step in the second functional, once it is predicted to gain under 4 meV more in the first or 8 meV in the second, and that gain is counted. One that runs out of steps may have up to 50 meV left. The size correction (after Kumagai and Oba) uses a static permittivity of 11.5 to 12.1 by axis.", "The remaining notes are on the crystal's structure and ground state.", "The gap in r²SCAN+rVV10 is typically 20 to 30% too narrow, by our tests.", "With spin–orbit coupling a gap in r²SCAN+rVV10 is usually too narrow, so it needn't be nearer the real one than the gap without."], "caution": "Some of these results are doubtful; see the notes after them.", "structure": {"cell": {"a": 5.941, "c": 11.883}, "sites": [["Al", "8d", 0.2047, 0.25, 0.125], ["Si", "4a", 0, 0, 0], ["Te", "4b", 0, 0, 0.5]], "relaxed_in": "r²SCAN+rVV10", "starting_structure": "a calculated one from the Alexandria database"}, "values": {"host_band_gap_eV": 1.58, "stable_charges": null, "transition_levels": [{"charges": "+2/0", "above_valence_band_eV": 0.7, "below_conduction_band_eV": 0.88}]}, "ground_state": {"method": "r²SCAN+rVV10", "program": "our DFT code", "energy_above_hull_meV_per_atom": 41, "magnetic_order": "none"}, "notes_on_the_results": {"notes": ["VASP then ran HSE06 on three of the defect's structures and on the perfect cell, with the atoms held. Those are the states that were stable in r²SCAN or might become so, and the hybrid hasn't tested any other charge. The valence-band top is the perfect cell's highest level, moved by r²SCAN's step from its k-point to the true top, and the gap of 1.6 eV is HSE06's by our DFT code. These values leave out spin–orbit coupling, which narrows the ground state's gap by 0.12 eV.", "The study in r²SCAN has these doubts. A separate search, for the crystal's doping limits, found this defect lower, with a formation energy at the valence-band top of 6.09 eV at a charge of −2. So which charges are stable isn't settled, nor is any level or energy that this undercuts. With the Fermi level at the conduction-band bottom, Si on Te's site and a distant vacancy of Si together cost 1.4 eV less, so there this vacancy may turn into such a pair. The hybrid ran only on its structures, so a level beside a charge of −2 isn't settled here either.", "As the Fermi level rises through the gap, the defect's charge seems to go from +2 to 0. (+2/0) lies 0.70 eV above the valence-band top and 0.88 eV below the conduction-band bottom. It takes more than one electron at once, but there the charge +1 lies 0.06 eV higher, so near that a negative U isn't shown. No negative state was found to be stable in the gap.", "Counting from the valence-band top, the study from r²SCAN+rVV10's energies, in the same gap, has (+2/+1) at 0.59 eV; (+1/0) at 0.60 eV.", "At a charge of +2, its 4 nearest Al (at first 2.74 Å away) move about 0.4 Å outwards. At a charge of 0, its 4 nearest Al (at first 2.74 Å away) move by up to 0.3 Å outwards and 0.6 Å inwards.", "No run was made at a negative charge, since the search stops where PBEsol shows no level of the defect's own for more electrons, so such a state isn't ruled out."]}, "run_times": {"this_property": ["Our DFT code, r²SCAN single point, 2 runs (8 atoms): 4 s (75 k-points) and 9 s (200 k-points) on 4 vCPUs.", "Our DFT code, r²SCAN single point with band energies, 3 runs (8 atoms, 75 k-points): from 5 s (bands at 6 k-points) to 8 s (bands at 22 k-points) on 4 vCPUs, summing to 20 s.", "Our DFT code, HSE06 single point with band energies (8 atoms, 75 k-points, bands at 3 k-points): 58 s on 16 vCPUs (AMD EPYC).", "Our DFT code, r²SCAN single point with band energies (8 atoms, 5×5×5 k-mesh, bands at 4 k-points): 7 s on 4 vCPUs (AMD EPYC).", "Our DFT code, r²SCAN DFPT Γ-point phonons, permittivity and Born charges with their ground state (8 atoms, 147 k-points, 8×8×8 k-mesh for the density and further k-points of its own for the field's response): 28 s on 16 vCPUs (AMD EPYC).", "pydefect, finite-size charge corrections, 8 runs: 2 to 3 s each on 4 vCPUs, summing to 22 s.", "Its runs, timed or not, include those on the perfect crystal, and the semilocal search for the defect's structures."]}}